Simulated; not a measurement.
{"formula": "Sr6RhPt", "space_group": "Amm2", "property": "relaxed structure and formation energy", "method": {"name": "r²SCAN+rVV10", "program": "our DFT code", "known_error": "On layered crystals in our tests, it missed measured formation enthalpies by 0.08 eV per atom and volumes by 1.9% on average. Its competing phases and elements may have used any of our builds. Put on one zero, their energies agreed within 0.13 meV per atom in nine of ten, but about one magnetic run in fifty ended in another state."}, "notes": ["A learned potential took the relaxation's first steps, and DFT finished it. No distortion of lower symmetry was looked for, except any that an order of spins or orbitals brings, so the crystal may be unstable against one.", "The values with spin–orbit coupling rest on a further run, with no atom moved. All the others leave it out. In our tests on six compounds, our DFT code and VASP differed by 0.01 eV per atom on average in the coupling's effect on the formation energy.", "The hull is built from a list of measured and predicted phases of these elements, in the same method. Most of those were relaxed by a learned potential and then loosely by DFT, which in a few left the potential's cell as it was.", "In our tests the cohesive energies of 22 transition metals missed by 0.4 eV per atom on average, and a compound carries its elements' errors in proportion.", "The states at the Fermi level are averaged over about 0.1 eV.", "A label such as Sr1 counts that element's sites, in the structure's order.", "The formation energy is relative to fcc Sr (ferromagnetic in r²SCAN+rVV10, unlike the real metal; the moments lower that metal by about 8 meV per Sr atom), fcc Rh and fcc Pt."], "caution": "Some of these results are doubtful; see the notes after them.", "structure": {"cell": {"a": 10.026, "b": 4.262, "c": 13.859}, "sites": [["Sr", "2a", 0, 0, 0], ["Sr", "2b", 0.5, 0, 0.1748], ["Sr", "4c", 0.1762, 0, 0.7405], ["Sr", "4c", 0.3188, 0, 0.4374], ["Rh", "2a", 0, 0, 0.3478], ["Pt", "2b", 0.5, 0, 0.8309]], "relaxed_in": "r²SCAN+rVV10", "before_relaxation": {"source": "a calculated one from the Open Quantum Materials Database", "space_group": "Amm2", "cell": {"a": 10.023, "b": 4.301, "c": 13.756}, "sites": [["Sr", "2a", 0, 0, 0], ["Sr", "2b", 0.5, 0, 0.1663], ["Sr", "4c", 0.1786, 0, 0.736], ["Sr", "4c", 0.3169, 0, 0.433], ["Rh", "2a", 0, 0, 0.3445], ["Pt", "2b", 0.5, 0, 0.8244]]}}, "values": {"formation_energy_eV_per_atom": -0.331, "energy_above_hull_meV_per_atom": 18, "cohesive_energy_eV_per_atom": 3.28, "band_gap_eV": 0.0, "states_at_fermi_level_per_eV_per_atom": 0.6, "unenhanced_sommerfeld_coefficient_mJ_per_K2_per_mol_of_atoms": 1.4, "density_g_per_cm3": 4.62, "volume_Å3_per_atom": 37.01, "magnetic_order": "none", "formation_energy_with_spin_orbit_eV_per_atom": -0.315, "band_gap_with_spin_orbit_eV": 0.0, "states_at_fermi_level_with_spin_orbit_per_eV_per_atom": 0.61, "dimensions_of_bonding": 2, "is_polar": true, "nearest_neighbours_Å": {"Sr–Rh": 3.0, "Sr–Pt": 3.04}, "neighbours": {"Sr1": "2 Rh at 3.00 Å (91° apart) and 6 Sr (4 at 3.94 and 2 at 4.01 Å)", "Sr2": "2 Pt at 3.04 Å (89° apart) and 6 Sr (4 at 3.99 and 2 at 4.07 Å)", "Sr3": "2 Rh at 3.14 Å (85° apart), 1 Pt at 3.48 Å and 6 Sr at 3.53 to 4.01 Å", "Sr4": "2 Pt at 3.17 Å, 1 Rh at 3.43 Å and 5 Sr (1 at 3.63, 2 at 3.75 and 2 at 3.94 Å)", "Rh": "8 Sr (2 at 3.00, 4 at 3.14 and 2 at 3.43 Å)", "Pt": "8 Sr (2 at 3.04, 4 at 3.17 and 2 at 3.48 Å)"}, "lowest_mixture_of_other_formulas": [{"formula": "Sr7Pt3", "space_group": "Pnma", "share_of_atoms": 0.417, "formation_energy_eV_per_atom": -0.628, "structure_is_from": "the Materials Project"}, {"formula": "Sr5Rh2", "space_group": "C2/c", "share_of_atoms": 0.292, "formation_energy_eV_per_atom": -0.172, "structure_is_from": "Alexandria"}, {"formula": "Sr6Rh", "space_group": "Pnma", "share_of_atoms": 0.292, "formation_energy_eV_per_atom": -0.127, "structure_is_from": "Alexandria"}], "energy_above_that_mixture_meV_per_atom": 18}, "notes_on_the_results": {"notes": ["The strongest bonds, judged by their lengths, form layers, and the shortest contact between those is Sr–Sr at 4.32 Å.", "Another structure of this formula, one from Alexandria in space group P-31c, lies 6 meV per atom below the crystal. That structure has a formation energy of −0.338 eV per atom and 41.0 Å³ per atom, and is listed with 16 atoms in its primitive cell. On its own mesh of k-points, that structure's gap is zero in r²SCAN+rVV10.", "No moments survive from a start with parallel spins.", "The Sr–Sr contact of 4.32 Å isn't counted as a bond, but is at most 5% longer than the bonds in Sr metal, so the crystal's bonding may well be three-dimensional after all."]}, "run_times": {"relaxation_and_ground_state": ["The learned potential PET-MAD, first guess at the structure, which DFT may not use (8 atoms): 9 s on 4 vCPUs (AMD EPYC).", "Our DFT code, r²SCAN+rVV10 single point, 3 runs (8 atoms): from 15 s (120 k-points, light settings) to 76 s (48 k-points, spin-polarised) on 4 vCPUs (AMD EPYC), summing to 2.4 min.", "Our DFT code, r²SCAN+rVV10 relaxation, 2 runs (8 atoms): 16 s (144 k-points, 5 steps) and 21 s (288 k-points, 4 steps) on 16 vCPUs (AMD EPYC).", "Our DFT code, r²SCAN+rVV10 single point with band energies (8 atoms, 162 k-points, bands at 160 k-points): 23 s on 16 vCPUs (AMD EPYC).", "Our DFT code, r²SCAN+rVV10 single point with density of states (8 atoms, 81 k-points, 648-point k-mesh for the density of states): 15 s on 16 vCPUs (AMD EPYC).", "Our DFT code, r²SCAN+rVV10+SOC single point with density of states (8 atoms, 81 k-points, 648-point k-mesh for the density of states): 40 s on 16 vCPUs (AMD EPYC).", "Together these used 41 vCPU-minutes."]}}